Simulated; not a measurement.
{"formula": "Ti4Al2CO", "space_group": "P-3m1", "property": "Bader charges", "method": {"name": "r²SCAN, with Bader's analysis of the density", "program": "our DFT code", "known_error": "In our tests on over 100 crystals, our DFT code's and VASP's mean charges of an element differed by 0.01 e in the median, and by about 0.3 e at most, in perchlorates, where our DFT code's match a calculation with all the electrons."}, "notes": ["Sites are numbered by element in the order of the structure's list, and are given only where an element's atoms differ by 0.05 e or more.", "A Bader charge is not an oxidation state: in a salt it's usually smaller, and in an alloy it also counts how the atoms share the space.", "Our own script averages the atoms' charges, and gives any maximum of the density on a bond between two like atoms of a non-metal or metalloid to those atoms.", "Electrons between the atoms, as in an electride, count as an atom's unless the density has a maximum there."], "values": {"mean_charges_e": {"Ti": 1.29, "Al": -0.81, "C": -2.04, "O": -1.5}, "charges_of_unlike_sites_e": {"Ti1": 1.43, "Ti2": 1.15}, "mean_basin_volumes_Å3": {"Ti": 10.6, "Al": 20.9, "C": 12.4, "O": 10.4}}, "structure": {"cell": {"a": 2.996, "c": 13.756}, "sites": [["Ti", "2d", "1/3", "2/3", 0.0845], ["Ti", "2d", "1/3", "2/3", 0.4096], ["Al", "2d", "1/3", "2/3", 0.7488], ["C", "1a", 0, 0, 0], ["O", "1b", 0, 0, 0.5]], "relaxed_in": "r²SCAN", "starting_structure": "a calculated one, made by putting other elements into a structure from the Materials Project or the Crystallography Open Database and relaxing it with the learned potential PET-OMat"}, "ground_state": {"method": "r²SCAN", "program": "our DFT code", "energy_above_hull_meV_per_atom": 55, "magnetic_order": "none"}, "run_times": {"this_property": ["Our DFT code, r²SCAN single point with Bader charges (8 atoms, 972 k-points): 19 s on 4 vCPUs (AMD EPYC)."]}}